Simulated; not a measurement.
{"formula": "Sr4GeN4", "space_group": "P2_1/c", "property": "lattice thermal conductivity", "of": {"temperature_K": 600}, "method": {"name": "the phonons' Boltzmann equation with three-phonon, four-phonon and isotope scattering, and wave-like tunnelling between branches, on forces from r²SCAN", "program": "The DFT code, phono3py 4.13 and FourPhonon 1.3, with our own scripts for the force constants", "known_error": "In our test of r²SCAN near 300 K on 7 crystals with such strongly damped phonons, it was typically a factor of 1.4 from the measured value, and mostly too low."}, "notes": ["The crystal is taken as perfectly ordered, and any mixing of its elements on one kind of site, as in a solid solution, would usually lower the conductivity, and greatly if their masses differ widely.", "The conductivity is a mean over directions, for the perfect lattice as it is at 0 K, whether or not that survives to this temperature.", "The force constants were fitted to the forces in 70 randomly displaced supercells, with Born charges found by perturbation theory with r²SCAN.", "The strongest bonds set the cubic forces' share, which says little of a loosely held atom.", "The carriers' medians are weighted by the heat that each mode carries, and that of the free path needn't be the product of the other two. These medians follow whichever modes still carry the heat, so more scattering can raise them.", "Branches are counted from the lowest at each wavevector.", "The phonons' mesh has 175 wavevectors, and a listed mode's share of the heat is that of all its equivalent wavevectors together. The modes nearest Γ also stand for the longer waves that the mesh misses, so their shares, and those of the lowest frequencies, depend on the mesh.", "Tunnelling between branches is in the conductivity, and is left out of the shares of the heat and of the medians.", "An element's sites are numbered in the order in which the structure lists them.", "Wavevectors q are in the reciprocal axes of the conventional cell.", "The remaining notes are on the crystal's structure and ground state.", "The gap in r²SCAN is typically 20 to 30% too narrow, by our tests."], "caution": "Some of these results are doubtful; see the notes after them.", "values": {"conductivity_W_per_m_K": 1.2, "conductivity_by_axis_W_per_m_K": {"a": 1.4, "b": 1.1, "c": 1.1}, "isotopically_pure_conductivity_W_per_m_K": 1.2, "conductivity_in_100_nm_grains_W_per_m_K": 1.1, "conductivity_by_axis_within_one_100_nm_grain_W_per_m_K": {"a": 1.3, "b": 0.98, "c": 0.98}, "frequency_below_which_heat_is_carried_in_100_nm_grains_cm-1": {"50%": 44, "90%": 160}, "percent_of_heat_by_the_lowest_three_branches_in_100_nm_grains": 60, "lattice_thermal_diffusivity_mm2_per_s": 0.55, "isochoric_heat_capacity_MJ_per_m3_K": 2.16, "heat_carriers": {"median_free_path_nm": 13, "median_speed_km_per_s": 2.7, "median_lifetime_ps": 3.6, "percent_of_heat_capacity_that_carries_half_the_heat": 0.35}, "frequency_below_which_heat_is_carried_cm-1": {"50%": 40, "90%": 148}, "percent_of_heat_by_frequency_cm-1": {"0 to 25": 18, "25 to 50": 43, "50 to 75": 16, "75 to 100": 5, "100 to 125": 3, "125 to 150": 4, "150 to 175": 3, "175 to 200": 1, "200 to 225": 1, "over 225": 5}, "percent_of_heat_by_branch": {"1": 18, "2": 26, "3": 21, "4": 4, "5": 4, "6": 2, "7 to 108": 24}, "modes_that_carry_the_most_heat": [{"branch": 3, "at": "q = (0, 0, 1/5)", "equivalent_wavevectors": 2, "frequency_cm-1": 30, "speed_km_per_s": 4.6, "lifetime_ps": 11, "percent_of_heat": 3.8}, {"branch": 2, "at": "q = (0, 1/7, 1/5)", "equivalent_wavevectors": 4, "frequency_cm-1": 30, "speed_km_per_s": 2.9, "lifetime_ps": 12, "percent_of_heat": 3.4}, {"branch": 3, "at": "q = (0, 1/7, 0)", "equivalent_wavevectors": 2, "frequency_cm-1": 38, "speed_km_per_s": 4.8, "lifetime_ps": 6.9, "percent_of_heat": 3.4}, {"branch": 3, "at": "q = (1/5, 0, 0)", "equivalent_wavevectors": 2, "frequency_cm-1": 40, "speed_km_per_s": 4.9, "lifetime_ps": 7.4, "percent_of_heat": 3.4}, {"branch": 3, "at": "q = (1/5, 0, −1/5)", "equivalent_wavevectors": 2, "frequency_cm-1": 39, "speed_km_per_s": 5.1, "lifetime_ps": 6.0, "percent_of_heat": 3.0}, {"branch": 2, "at": "q = (1/5, 1/7, −1/5)", "equivalent_wavevectors": 4, "frequency_cm-1": 32, "speed_km_per_s": 3.1, "lifetime_ps": 8.7, "percent_of_heat": 2.8}, {"branch": 2, "at": "q = (0, 1/7, 0)", "equivalent_wavevectors": 2, "frequency_cm-1": 23, "speed_km_per_s": 3.0, "lifetime_ps": 13, "percent_of_heat": 2.6}, {"branch": 1, "at": "q = (0, 1/7, 1/5)", "equivalent_wavevectors": 4, "frequency_cm-1": 27, "speed_km_per_s": 3.5, "lifetime_ps": 6.3, "percent_of_heat": 2.5}], "heat_capacity_weighted_anharmonic_linewidth_percent_of_frequency": 6.1, "cubic_forces_at_classical_thermal_displacements_percent_of_harmonic": 24, "four_phonon_percent_of_heat_carrying_phonons_scattering": 12, "tunnelling_percent_of_conductivity": 43}, "structure": {"cell": {"a": 9.773, "b": 6.408, "c": 11.683, "beta": 115.85}, "sites": [["Sr", "4e", 0.044, 0.081, 0.3753], ["Sr", "4e", 0.1548, 0.0792, 0.151], ["Sr", "4e", 0.3547, 0.6489, 0.2291], ["Sr", "4e", 0.4198, 0.2445, 0.4568], ["Ge", "4e", 0.2314, 0.6468, 0.4483], ["N", "4e", 0.0934, 0.7469, 0.511], ["N", "4e", 0.1644, 0.0708, 0.824], ["N", "4e", 0.2987, 0.6211, 0.884], ["N", "4e", 0.3979, 0.5299, 0.6047]], "relaxed_in": "r²SCAN", "starting_structure": "a calculated one from the Open Quantum Materials Database"}, "ground_state": {"method": "r²SCAN", "program": "dft", "energy_above_hull_meV_per_atom": 0, "magnetic_order": "none"}, "notes_on_the_results": {"notes": ["The conductivity would be 8% higher without four-phonon scattering, and unchanged in the relaxation-time approximation.", "Our own correction for the longest sound waves, which phono3py's mesh samples poorly, gives 11% of the conductivity.", "The grains' walls are taken to scatter every phonon. The conductivity in grains includes 0.51 W/(m K) of tunnelling, which was calculated again with the walls' scattering added to the modes' widths. The values by axis within one grain include tunnelling.", "Tunnelling isn't calculated again for the mean values without four-phonon scattering and with one isotope of each element, but is held at 0.51 W/(m K).", "By the fitted force constants, the lowest optical mode at Γ is 55 cm⁻¹, moving the atoms mostly along b, with 69% of its kinetic energy on Sr (26% on Sr2 and 21% on Sr1), 19% on Ge and 12% on N; and the lowest mode of the waves that double the cell, at q = (0, 0, 1/2), is 30 cm⁻¹, moving the atoms mostly along b, with 73% of its kinetic energy on Sr (21% on Sr2 and 20% on Sr4), 15% on Ge and 12% on N. Under 40 cm⁻¹ the fit can be off by tens of cm⁻¹, and can hide a weak instability. A mode can be low because its atoms are heavy, so these shares needn't show which atom is held most loosely.", "At 600 K its phonons are strongly damped. Heat then also shifts their frequencies, which is left out, and can change the value by a third or more.", "A separate calculation of its harmonic spectrum, by frozen waves, found no imaginary mode at its own wavevectors.", "The remaining notes are on the crystal's structure and ground state.", "Learned potentials relaxed some other structures of this formula and put them higher, and DFT didn't calculate them, so one may still be lower."]}, "run_times": {"this_property": ["Drawing of randomly displaced supercells: 4 s on 4 vCPUs (Intel Xeon).", "r²SCAN single point, 74 runs: from 10 s (108 atoms, 3 k-points) to 4.2 min (180 atoms, 2×2×2 k-mesh) on 16 vCPUs, summing to 57 min.", "r²SCAN DFPT permittivity and Born charges with their ground state (36 atoms, 36 k-points, further k-points of its own for the field's response): 1.9 min on 16 vCPUs (AMD EPYC).", "phono3py and FourPhonon, phonon Boltzmann transport with three-phonon scattering and randomly sampled four-phonon processes, after a fit of force constants to given forces (36 atoms, 175 three-phonon q-points): 17 min on 16 vCPUs (AMD EPYC).", "Together these used 20 vCPU-hours."]}}